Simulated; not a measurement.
{"title": "Diffusion of Be through HfC, by Hf vacancies", "series": ["Be in conducting carbides, on a metal's site", "Guests in HfC, on the Hf site"], "method": "Plane-wave PAW DFT in our DFT code, in a neutral periodic cell of the ideal crystal, of fixed size, at 0 K, with no zero-point energy or spin–orbit coupling. The learned potentials PET-MAD-S 1.6 and PET-OMat-S 1.0 proposed starting structures, and give none of the values. r²SCAN relaxed them with quicker settings: a 2×2×2 k-mesh, a smearing of 0.2 eV, coarser grids, larger cores for a host's late metals, and plane waves that fade out around 390 eV. r²SCAN's energies are single points at those structures, on a 5×5×5 mesh (interpolated from a coarser one) with that cutoff at 390 eV and a search for lower electronic and magnetic states, and are extrapolated from a smearing of 0.1 eV to none. PBEsol, RPBE and optB86b-vdW gave single points on the coarse mesh, with spin only where r²SCAN has moments and with those structures stretched to each one's own lattice, and take r²SCAN's correction for the mesh.", "search": "As the barrier was high, each potential led a search of its own. In the one that is kept, the potential found 120 forms and tried 421 paths between them. Over both, r²SCAN made 88 relaxations, screened the saddles that could matter by single points, and made 93 climbing-image elastic bands, from bent starts. No saddle's vibrations were calculated. The search allows one vacancy, within 6.0 Å of the guest, and at most one host atom on a wrong site, so it leaves out clusters of vacancies. This is diffusion through the perfect lattice, while in a real film grain boundaries are often much faster.", "definitions": "The migration barrier is the highest saddle of the lowest path found on which the guest can travel without end, over the defect's lowest form. The pair has to travel as a whole, so the vacancy must also get round the guest, or leave it and come back. A binding energy is positive where the two attract. The activation energies are the highest saddle over the lone guest on its site, with and without the cost of making the vacancy, and hold at low temperature while few guests are paired. But where a vacancy costs less than the binding energy, most guests on these sites are paired in equilibrium, so the one with equilibrium vacancies counts from the pair, and equals the migration barrier. Clusters aren't allowed for. A guest that prefers another sort of site has to pay that difference too. A removed host atom goes to a reservoir at either of two limits. Each is where the host meets that pure element (hexagonal close-packed Hf; diamond) or, if that comes first, where the other element's vacancies cost nothing. Each method has its own limits, which are named as in r²SCAN. These are outer bounds, which ignore antisites, the host's other compounds and any that the guest would form. A relaxation volume is by how much the defect would swell a free crystal, and directions are on the conventional cell's three axes.", "known_errors": "Against measurements, the main method's activation energies with equilibrium vacancies, taken at a pure element's chemical potential or midway between the two and not at these records' narrower limits, were 51% off on average (2.25 eV, and at worst 101% too high, for Mo in MoSi₂) for 10 cases in TiC, ZrC, NbC, NiAl, MoSi₂, TiSi₂, CoSi₂ and TiN, and 9 were too high. That misses our mark for the values. The other functionals erred alike. The cell's size and the search's limits explain a part. The rest, which wasn't tested, is probably that real samples are off stoichiometry, and diffuse by clusters of defects or along boundaries. So diffusion in a real film may be many decades faster. The barrier wasn't checked apart from the other terms. In tests, a final mesh 1.6 times as dense moved 9 barriers by 0.01 eV on average (0.4% of their size, and 0.03 eV at most), and 21 vacancies' formation energies by 0.03 eV on average (1.4% of their size, and 0.13 eV at most). Cells of twice the size moved 14 barriers by 0.09 eV on average (3.0% of their size, and 0.39 eV at most), and 12 vacancies' formation energies by 0.07 eV on average (2.3% of their size, and 0.29 eV at most). VASP in our DFT code's place moved 7 barriers by 0.01 eV on average (0.3% of their size, and 0.02 eV at most), and 4 vacancies' formation energies by 0.01 eV on average (0.3% of their size, and 0.02 eV at most). The search can miss a lower path or form. Of 53 routes that a test searched again, twice as hard and with other potentials, 4 ended with a saddle or a resting form over 0.1 eV lower, and 2 with one that much higher, by up to 23% of the barrier. Binding energies are less sure in proportion. The denser mesh moved 7 of them by 0.03 eV on average (9% of their size, and 0.06 eV at most), and the larger cells moved 10 by 0.04 eV (10%, and 0.14 eV at most).", "host": {"name": "HfC", "structure": "rock salt", "space_group": "Fm-3m (225)", "r²SCAN lattice constants, Å": [4.641, 4.641, 4.641], "r²SCAN bulk modulus, GPa": 245, "supercell": "128 sites, at least 13.13 Å from their images", "formation energy, eV per atom": {"r²SCAN": -1.14, "PBEsol": -1.0, "RPBE": -0.97, "optB86b-vdW": -1.05}, "r²SCAN mean Bader charges, e": {"Hf": 2.07, "C": -2.07}, "r²SCAN chemical potentials, in eV from the pure elements'": {"Hf-rich (where C vacancies cost nothing)": {"Hf": -0.84}, "C-rich": {"Hf": -2.28, "C": 0.0}}}, "values": {"migration barrier, eV": {"r²SCAN": 3.88, "PBEsol": 3.68, "RPBE": 3.62, "optB86b-vdW": 3.74}, "vacancy's formation energy, eV": {"against pure Hf": {"r²SCAN": 9.13, "PBEsol": 9.01, "RPBE": 8.19, "optB86b-vdW": 9.04}, "Hf-rich (where C vacancies cost nothing)": {"r²SCAN": 8.29, "RPBE": 7.36, "optB86b-vdW": 8.36}, "C-rich": {"r²SCAN": 6.85, "RPBE": 6.24, "optB86b-vdW": 6.94}}, "activation energy with equilibrium vacancies, eV": {"Hf-rich (where C vacancies cost nothing)": {"r²SCAN": 9.9, "PBEsol": 9.55, "RPBE": 8.79, "optB86b-vdW": 9.82}, "C-rich": {"r²SCAN": 8.45, "PBEsol": 8.33, "RPBE": 7.67, "optB86b-vdW": 8.4}}, "the lone vacancy": "It rebuilds itself, which gains 0.72 eV in r²SCAN with the quicker settings. Empty or shared sites: Hf, C. An atom of C lies off the sites, 1.35 Å from an atom of C.", "binding energy of the lowest pair, eV": {"r²SCAN": 2.27, "PBEsol": 2.35, "RPBE": 2.19, "optB86b-vdW": 2.29}, "activation energy at a fixed concentration of vacancies, eV": {"r²SCAN": 1.6}, "the path's highest hop that moves the guest": {"in which": "the guest moves 0.93 Å", "its top over the lowest pair, eV": {"r²SCAN": 2.73, "PBEsol": 2.37, "RPBE": 2.33, "optB86b-vdW": 2.67}}, "directions": "That barrier is for travel in all three dimensions."}, "rates": {"about": "Each is log₁₀ of a rate in s⁻¹, as ν exp(−E/kT) with that functional's energy. ν is 2.9 THz, the frequency in a sine-shaped well of the limiting hop's r²SCAN height, length and mass. That leaves out the entropy and the number of equivalent hops, which can add two or more decades, and an error of 0.1 eV is 0.75 decades at 400 °C.", "one pair's passages over the highest saddle": {"100 °C": {"r²SCAN": -39.9, "PBEsol": -37.3, "RPBE": -36.5, "optB86b-vdW": -38.1}, "400 °C": {"r²SCAN": -16.6, "PBEsol": -15.1, "RPBE": -14.7, "optB86b-vdW": -15.6}, "800 °C": {"r²SCAN": -5.7, "PBEsol": -4.8, "RPBE": -4.6, "optB86b-vdW": -5.1}}}, "the lowest form, in r²SCAN": {"form": "The guest lies off the sites, 0.77 Å from the nearest. Empty or shared sites: Hf (0.8 Å from the guest), Hf (3.9 Å from the guest), C (5.8 Å from the guest).", "guest's nearest atoms' distances, Å": {"C": [1.93, 1.95, 1.96, 2.36]}, "guest's Bader charge, e": 1.68, "guest's Bader volume, Å³": 2.1, "guest's moment, μB": 0.0, "relaxation volume, Å³": -3.3, "atoms around the guest (x y z from it, Å)": "C -0.42 0.40 -1.84; C -0.42 -1.85 0.42; C 1.88 0.39 0.41; C -0.48 1.61 1.65; C -0.47 2.54 0.68; Hf 1.88 0.42 -1.87; Hf 1.88 -1.89 0.44; Hf -0.46 -1.89 -1.88; C -0.47 0.69 2.64; C -2.93 0.43 0.45; C 1.87 -1.90 -1.89; Hf -0.46 2.69 -1.86; Hf -0.46 -1.88 2.70; Hf -2.78 0.42 -1.82; Hf 1.90 2.72 0.50; Hf -2.78 -1.84 0.44; Hf 1.91 0.48 2.75"}, "the highest saddle, in r²SCAN": {"on a hop in which": "an atom of Hf moves 3.34 Å", "guest's nearest atoms' distances, Å": {"C": [1.83, 1.83, 1.89, 1.91]}, "guest's Bader charge, e": 1.64, "guest's Bader volume, Å³": 1.9, "guest's moment, μB": 0.0, "relaxation volume, Å³": -1.5, "atoms around the guest (x y z from it, Å)": "C 0.55 -1.72 0.25; C -1.72 0.55 0.25; C 1.30 1.30 -0.42; C 0.65 0.65 -1.68; Hf -1.77 -1.77 0.25; C 0.77 2.58 0.19; C 2.58 0.77 0.19; Hf 0.60 -1.75 -2.07; Hf -1.75 0.60 -2.07; Hf 1.57 1.57 2.09; Hf 0.59 -1.81 2.55; Hf -1.81 0.59 2.55; C -1.71 -1.71 -2.09; Hf -1.71 2.87 0.28; Hf 2.87 -1.71 0.28"}, "path": {"about": "Energies here are r²SCAN's with the quicker settings, over form A, which is the lowest with the final ones. These hops can be repeated without end, and each round advances the guest by 1.64 Å along [1 1 0] on average.", "forms": {"A": {"energy, eV": 0.0, "form": "The guest lies off the sites, 0.77 Å from the nearest. Empty or shared sites: Hf (0.8 Å from the guest), Hf (3.9 Å from the guest), C (5.8 Å from the guest)."}, "B": {"energy, eV": 0.71, "form": "The guest lies off the sites, 0.8 Å from the nearest. Empty or shared sites: Hf (0.8 Å from the guest), C (2.9 Å from the guest), Hf (4.0 Å from the guest), C (5.9 Å from the guest). An atom of C (3.2 Å from the guest) lies off the sites, 1.29 Å from an atom of C. An atom of C (3.9 Å from the guest) lies off the sites, 1.38 Å from an atom of C."}, "C": {"energy, eV": 1.22, "form": "The guest lies off the sites, 0.72 Å from the nearest. Empty or shared sites: Hf (0.7 Å from the guest), C (2.7 Å from the guest), Hf (3.9 Å from the guest), C (5.7 Å from the guest). An atom of C (1.7 Å from the guest) lies off the sites, 1.28 Å from an atom of C."}, "D": {"energy, eV": 0.47, "form": "The guest lies off the sites, 0.7 Å from the nearest. Empty or shared sites: Hf (0.7 Å from the guest), C (2.7 Å from the guest), Hf (3.9 Å from the guest). An atom of C (1.7 Å from the guest) lies off the sites, 1.28 Å from an atom of C."}, "E": {"energy, eV": 0.03, "form": "The guest lies off the sites, 0.8 Å from the nearest. Empty or shared sites: Hf (0.8 Å from the guest), C (2.9 Å from the guest), Hf (4.0 Å from the guest). An atom of C (3.4 Å from the guest) lies off the sites, 1.32 Å from an atom of C."}, "F": {"energy, eV": 0.07, "form": "The guest lies off the sites, 0.77 Å from the nearest. Empty or shared sites: Hf (0.8 Å from the guest), C (2.8 Å from the guest), Hf (4.0 Å from the guest). An atom of C (4.2 Å from the guest) lies off the sites, 1.33 Å from an atom of C."}, "G": {"energy, eV": 0.0, "form": "The guest lies off the sites, 0.77 Å from the nearest. Empty or shared sites: Hf (0.8 Å from the guest), C (2.8 Å from the guest), Hf (4.0 Å from the guest). An atom of C (3.5 Å from the guest) lies off the sites, 1.32 Å from an atom of C."}, "H": {"energy, eV": 0.02, "form": "The guest lies off the sites, 0.79 Å from the nearest. Empty or shared sites: Hf (0.8 Å from the guest), Hf (4.0 Å from the guest), C (4.8 Å from the guest). An atom of C (2.4 Å from the guest) lies off the sites, 1.35 Å from an atom of C."}, "I": {"energy, eV": 1.7, "form": "The guest lies off the sites, 0.71 Å from the nearest. Empty or shared sites: Hf (0.7 Å from the guest), C (2.6 Å from the guest), Hf (3.6 Å from the guest), C (4.5 Å from the guest). An atom of C (1.7 Å from the guest) lies off the sites, 1.38 Å from an atom of C."}, "J": {"energy, eV": 1.35, "form": "The guest lies off the sites, 0.7 Å from the nearest. Empty or shared sites: C (3.0 Å from the guest), Hf (3.2 Å from the guest), C (4.3 Å from the guest). An atom of C (2.0 Å from the guest) lies off the sites, 1.41 Å from an atom of C."}, "K": {"energy, eV": 2.63, "form": "The guest lies off the sites, 0.82 Å from the nearest. Empty or shared sites: Hf (0.8 Å from the guest), Hf (2.6 Å from the guest), C (2.8 Å from the guest), C (3.8 Å from the guest). An atom of C (2.0 Å from the guest) lies off the sites, 1.38 Å from an atom of C."}, "L": {"energy, eV": 2.59, "form": "The guest lies off the sites, 1.1 Å from the nearest. Empty or shared sites: Hf (1.1 Å from the guest), Hf (2.2 Å from the guest), C (2.8 Å from the guest), C (3.4 Å from the guest). An atom of C (2.3 Å from the guest) lies off the sites, 1.36 Å from an atom of C. An atom of C (2.5 Å from the guest) lies off the sites, 1.51 Å from an atom of C."}, "M": {"energy, eV": 2.36, "form": "The guest lies off the sites, 1.31 Å from the nearest. Empty or shared sites: Hf (1.3 Å from the guest), Hf (2.0 Å from the guest), C (2.7 Å from the guest), C (3.1 Å from the guest). An atom of C (2.2 Å from the guest) lies off the sites, 1.36 Å from an atom of C. An atom of C (3.2 Å from the guest) lies off the sites, 1.35 Å from an atom of C."}, "N": {"energy, eV": 2.55, "form": "The guest lies off the sites, 1.64 Å from the nearest. Empty or shared sites: Hf (1.6 Å from the guest), Hf (1.6 Å from the guest), C (2.9 Å from the guest), C (2.9 Å from the guest). An atom of C (2.9 Å from the guest) lies off the sites, 1.36 Å from an atom of C. An atom of C (2.9 Å from the guest) lies off the sites, 1.36 Å from an atom of C."}, "O": {"energy, eV": 0.44, "form": "The guest lies off the sites, 0.8 Å from the nearest. Empty or shared sites: Hf (0.8 Å from the guest), C (2.9 Å from the guest), Hf (3.9 Å from the guest). An atom of C (2.0 Å from the guest) lies off the sites, 1.32 Å from an atom of C."}}, "hops": [{"from": "A", "to": "B", "in which": "an atom of C moves 1.76 Å", "top, eV": 1.35}, {"from": "B", "to": "C", "in which": "an atom of C moves 1.52 Å", "top, eV": 2.44}, {"from": "C", "to": "D", "in which": "an atom of C moves 2.08 Å", "top, eV": 3.37}, {"from": "D", "to": "E", "in which": "an atom of C moves 1.88 Å", "top, eV": 1.43}, {"from": "E", "to": "F", "in which": "an atom of C moves 1.26 Å", "top, eV": 0.75}, {"from": "F", "to": "G", "in which": "an atom of C moves 1.26 Å", "top, eV": 0.75}, {"from": "G", "to": "H", "in which": "an atom of C moves 2.79 Å and an atom of C moves 1.35 Å", "top, eV": 1.18}, {"from": "H", "to": "I", "in which": "an atom of C moves 1.99 Å", "top, eV": 2.75}, {"from": "I", "to": "J", "in which": "an atom of C moves 2.11 Å and an atom of C moves 1.81 Å", "top, eV": 2.92}, {"from": "J", "to": "K", "in which": "an atom of C moves 1.89 Å", "top, eV": 3.07}, {"from": "K", "to": "L", "in which": "an atom of C moves 0.71 Å", "top, eV": 2.87}, {"from": "L", "to": "M", "in which": "the guest moves 0.93 Å", "top, eV": 2.68}, {"from": "M", "to": "N", "in which": "an atom of C moves 1.16 Å", "top, eV": 2.87}, {"from": "N", "to": "M", "in which": "an atom of C moves 1.16 Å", "top, eV": 2.87}, {"from": "M", "to": "L", "in which": "the guest moves 0.93 Å", "top, eV": 2.68}, {"from": "L", "to": "K", "in which": "an atom of C moves 0.71 Å", "top, eV": 2.87}, {"from": "K", "to": "J", "in which": "an atom of C moves 1.89 Å", "top, eV": 3.07}, {"from": "J", "to": "I", "in which": "an atom of C moves 2.11 Å and an atom of C moves 1.81 Å", "top, eV": 2.92}, {"from": "I", "to": "H", "in which": "an atom of C moves 1.99 Å", "top, eV": 2.75}, {"from": "H", "to": "G", "in which": "an atom of C moves 2.79 Å and an atom of C moves 1.35 Å", "top, eV": 1.18}, {"from": "G", "to": "F", "in which": "an atom of C moves 1.26 Å", "top, eV": 0.75}, {"from": "F", "to": "F", "in which": "the guest moves 0.81 Å", "top, eV": 0.14}, {"from": "F", "to": "E", "in which": "an atom of C moves 1.26 Å", "top, eV": 0.75}, {"from": "E", "to": "D", "in which": "an atom of C moves 1.88 Å", "top, eV": 1.43}, {"from": "D", "to": "O", "in which": "an atom of C moves 1.09 Å and the guest moves 0.96 Å", "top, eV": 0.95}, {"from": "O", "to": "O", "in which": "an atom of Hf moves 3.34 Å", "top, eV": 3.86}, {"from": "O", "to": "D", "in which": "an atom of C moves 1.09 Å and the guest moves 0.96 Å", "top, eV": 0.95}, {"from": "D", "to": "C", "in which": "an atom of C moves 2.08 Å", "top, eV": 3.37}, {"from": "C", "to": "B", "in which": "an atom of C moves 1.52 Å", "top, eV": 2.44}, {"from": "B", "to": "A", "in which": "an atom of C moves 1.76 Å", "top, eV": 1.35}]}, "run_times": ["r²SCAN relaxation of the perfect supercell, in our DFT code (128 atoms): 133 s on 16 vCPUs (AMD EPYC).", "r²SCAN single points at the full cutoff, on the fine mesh with a search for lower electronic states, and on the coarse mesh, in our DFT code, 2 runs (127 to 128 atoms): 669 to 695 s each on 32 vCPUs (AMD EPYC).", "single points in PBEsol, RPBE, optB86b-vdW, in our DFT code, 2 runs (127 to 128 atoms): 291 to 339 s each on 8 vCPUs (AMD EPYC, Intel Xeon).", "relaxations of a reference crystal or molecule in each functional, in our DFT code, 8 runs (2 to 8 atoms): 4 to 20 s each on 8 vCPUs (AMD EPYC).", "a search for forms and paths with the learned potential PET-OMat-S 1.0, which only proposes structures (127 atoms): 2,588 s on 8 vCPUs (Intel Xeon).", "a stretch of the search for the lowest path, which is many r²SCAN relaxations and elastic bands, in our DFT code, 2 runs (127 atoms): 1,028 to 1,710 s each on one H100.", "a search for forms and paths with the learned potential PET-MAD-S 1.6, which only proposes structures (127 atoms): 8,849 s on 8 vCPUs (AMD EPYC).", "r²SCAN single points at the full cutoff, on the fine mesh with a search for lower electronic states, and on the coarse mesh, in our DFT code, 5 runs (127 to 128 atoms): 40 to 64 s each on one H100.", "single points in PBEsol, RPBE, optB86b-vdW, in our DFT code, 2 runs (127 to 128 atoms): 13 to 36 s each on one H100.", "a search for single sites' forms with the learned potential PET-OMat-S 1.0, which only proposes structures, 2 runs (127 to 128 atoms): 170 to 692 s each on 4 vCPUs (AMD EPYC).", "r²SCAN relaxations of one site, in our DFT code, 2 runs (127 to 128 atoms): 509 to 1,408 s each on 8 vCPUs (AMD EPYC, AMD EPYC 9755)."]}